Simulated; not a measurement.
{"title": "Co-reactant's ligand exchange, on hydroxylated monoclinic ZrO₂(001), with 7.5 bridging OH per nm²: first TiCl₄ binds at O–H and loses Cl as HCl; and in this step H₂O replaces the grafted group's Cl with OH, releasing HCl", "sort": "co-reactant's ligand exchange", "process": "Steps of this sort occur in a co-reactant's half-cycle of atomic layer deposition. These molecules and this surface are one of many combinations that were calculated for comparison, and need not be a working process.", "equation": "O–TiCl₃* + H₂O → O–TiCl₂(OH)* + HCl", "notation": "A star marks what is bound to the surface. The atoms before a grafted atom count the surface's hydrogens that its ligands have taken, and it may be bonded to more.", "surface": "hydroxylated monoclinic ZrO₂(001), with 7.5 bridging OH per nm², carrying the product of O–H* + TiCl₄ → O–TiCl₃* + HCl. Its Ti atom is bonded to two O and one OH of the face's own", "molecules": ["TiCl₄, titanium tetrachloride", "H₂O, water", "HCl, hydrogen chloride"], "series": [{"series": "on several surfaces: first TiCl₄ binds at X–H and loses Cl as HCl; and in this step H₂O replaces the grafted group's Cl with OH, releasing HCl", "what_changes": "the surface", "here": "hydroxylated monoclinic ZrO₂(001), with 7.5 bridging OH per nm²"}, {"series": "on hydroxylated monoclinic ZrO₂(001), with 7.5 bridging OH per nm²: first MCl₄ binds at O–H and loses Cl as HCl; and in this step H₂O replaces the grafted group's Cl with OH, releasing HCl", "what_changes": "the central atom M", "here": "Ti"}, {"series": "on hydroxylated monoclinic ZrO₂(001), with 7.5 bridging OH per nm²: first TiL₄ binds at O–H and loses L as HL; and in this step H₂O replaces the grafted group's L with OH, releasing HL", "what_changes": "the ligand L", "here": "Cl"}], "method": {"slab": "The slab was cut from the bulk crystal, with 4 trilayers, of which the lowest is held. Water was split on it, at places that were sought with the learned potential PET-MAD and ranked in r²SCAN+rVV10. Its back has the same ending, which is held too. The cell has r²SCAN+rVV10's own lattice constants. For this record DFT relaxed all but the 36 held atoms of the slab's 123 (TiZr₃₂H₁₅O₇₂Cl₃), in a periodic cell of 10.26 by 10.46 Å at 90° (1.07 nm²) that is 27.5 Å high. Any DFT that went into making the slab beforehand, as for its lattice constants, was done in our DFT code, another plane-wave PAW code.", "dft": "Plane-wave PAW DFT in VASP 6.6.1, with a cutoff of 500 eV, the Γ point alone, Gaussian smearing of 0.01 eV and a dipole correction. Each gas is one molecule in a box, at the same cutoff. The PAW datasets are VASP's Cl_h, H_GW, O_GW_new, Ti_sv_GW and Zr_sv_GW, whose projectors are applied in real space on slabs. Structures were converged on r²SCAN+rVV10's own forces, to 0.03 eV/Å unless a doubt says otherwise, by our optimiser, in which a learned potential only chooses the next point. Each energy is then a single point from a fresh start, with its total moment held at a whole number. Where a closed shell on a slab had orbitals that polarise easily, or a narrow gap, a start with opposed moments was tried too, and a triplet if that won, if the gap was narrow or, in r²SCAN+rVV10, if one atom had filled and empty levels close together. A molecule with a small gap was tried at other total moments. Other methods began from r²SCAN+rVV10's moments, and on a slab kept an open shell's total. The lowest state is given, and that search can miss a lower one. The values in HSE06-D3(BJ), rev-vdW-DF2 and RPBE are such single points on r²SCAN+rVV10's structures, and not those methods' own minima or saddles. RPBE has no dispersion term, so can put a state that dispersion binds, as it does a large adsorbed molecule, far too high. Short launches in RPBE start each run, seed its spins, and print the charges of r²SCAN+rVV10's orbitals, which they then hold still. Their energies and forces, of which VASP can warn, aren't used.", "search": "Paths were searched with the potential PET-MAD (PET-MAD-S 1.6, learned from r²SCAN without spin), with D3(BJ) added. From 11 choices of reacting atoms it relaxed 202 poses with the bonds half made, tried to climb from 34 of them to saddles, and drove the bonds from 52 other starts, and found 2 paths, repeats included. The choices were of these sorts: at the grafted Ti, with the molecule's hydrogen going straight to the Cl; at the grafted Ti, with the molecule's proton passed on by an OH bonded to two Zr; at the grafted Ti, with the molecule's proton passed on by an OH bonded to one Ti and two Zr. A second learned potential made 163 further searches for saddles and relaxed 200 poses of the adsorbed gas. The path that is given began as the second potential's proposal. 3 of the lowest paths were then tried in DFT. The record gives one that runs downhill from the gas if there is one, and otherwise the lowest, preferring those without side reactions. Each saddle has a negative curvature in DFT, and was followed down on both sides. A lower path, or another reaction altogether, may exist. Any barrier between the gas and the path's start wasn't searched for in DFT.", "zero_point_terms": "They are harmonic, from the vibrations of 15 atoms at and around the reacting bonds, with all the others held. Each is for r²SCAN+rVV10's own states, and needn't suit a method whose value is between others. DFT's are from central differences of 0.03 Å, which soften the turning of an X–H, so that a free H₂'s or HF's reads up to about 200i cm⁻¹. "}, "known_errors": ["This sort of step missed our check against measurements. Against 4 measured apparent activation energies, of silanes with silica's OH and of water with Al–CH₃, with zero-point terms added, r²SCAN+rVV10 was off by 0.27 eV on average (31% of their mean size), and too low in 2. On the same structures the error was 0.26 eV (30%) in HSE06-D3(BJ), 0.28 eV (33%) in rev-vdW-DF2, 0.48 eV (56%) in RPBE. Of 5 differences over 0.3 eV between those cases, r²SCAN+rVV10 had the right sign in 3, and was off by 0.45 eV (55%) on average. One reference was measured in supercritical CO₂, and one is our slope through two measured rates. No barrier of a metal precursor, or on a nitride, was checked. As a rough test of energies, one molecule's ligand exchanges in r²SCAN+rVV10 released this share of a whole cycle's measured heat, which includes the film's condensation: 72% for Al₂O₃. These checks, and any counts of repeated searches, are from calculations in our DFT code, another code. On our DFT code's structures for 81 cases, VASP's barriers and energies differed from that code's by a mean 0.016 eV in r²SCAN+rVV10 (1.4% of their mean size), by 0.009 eV or less in HSE06-D3(BJ) and RPBE (under 1%), and by 0.031 eV in rev-vdW-DF2 (3%). In the 38 quickest of 64 cases that were repeated whole, r²SCAN+rVV10's values differed by a median 0.013 eV (1%). But three of those searches ended with another path or site, and had values up to fourfold, or 1.5 eV, apart.", "In 97 random steps of this kind, searched with one potential, a second search with twice the tries found a path more than 0.1 eV lower, or one with no barrier, in 16, where barriers averaged 0.9 eV. Three slower ones hadn't ended, and neither search can find a mechanism that wasn't among its routes.", "In our DFT code, a finer k-mesh moved barriers and reaction energies by under 0.01 eV on average (under 1%), and by 0.17 eV at most.", "Energies are electronic ones, extrapolated to no smearing, with no zero-point, thermal or entropy terms and no spin–orbit coupling. They hold for this slab and coverage, and the slab's size wasn't varied for this case."], "doubts": ["Some of these results are doubtful; see the notes after them."], "reacting_bonds": {"site_and_mechanism": "at the grafted Ti, with the molecule's proton passed on by an OH bonded to two Zr", "bonds_to_form": ["Ti120–O124", "H125–O112", "H118–Cl122"], "bonds_to_break": ["O124–H125", "O112–H118"], "bonds_free_to_break_or_stay": ["Ti120–Cl122"]}, "outcome": "5 saddles were found on the path.", "values": [{"quantity": "barrier"}, {"quantity": "saddle's energy from the gas"}, {"quantity": "reverse barrier"}, {"quantity": "adsorption energy", "definition": "The energy of the adsorbed complex less that of the reactants apart. It's negative where the gas binds, before it reacts. Only places near the reacting sites were searched.", "eV": {"r²SCAN+rVV10": -1.31, "HSE06-D3(BJ)": -1.21, "rev-vdW-DF2": -1.14, "RPBE": -0.49}, "agreement": "The slab's 3 methods with dispersion agree on the sign, and span 0.17 eV, or 13% of r²SCAN+rVV10's value. RPBE, without dispersion, has the same sign as r²SCAN+rVV10.", "zero_point_term_to_add_eV": {"r²SCAN+rVV10": 0.12}}, {"quantity": "reaction energy", "definition": "The energy of the products apart less that of the reactants apart. It's negative where the step releases energy. The surface after was relaxed from this path's end, and may not be in its lowest form.", "eV": {"r²SCAN+rVV10": 0.35, "HSE06-D3(BJ)": 0.47, "rev-vdW-DF2": 0.36, "RPBE": 0.52}, "agreement": "The slab's 3 methods with dispersion agree on the sign, and span 0.12 eV, or 34% of r²SCAN+rVV10's value. RPBE, without dispersion, has the same sign as r²SCAN+rVV10.", "zero_point_term_to_add_eV": {"r²SCAN+rVV10": -0.04}}, {"quantity": "reaction energy to the lowest product found", "definition": "The same equation's energy, to the lowest product of a separate search over sites and conformers, which a learned potential proposed and DFT relaxed. No path to that product was calculated. This case's series take this value. Its route or site, before it relaxed: at the grafted Ti, with the molecule's hydrogen going straight to the Cl. In it Zr99 is bonded to O107, O89, O88, O115, O103, O124 and O83; Ti120 is bonded to O124, O103, O105, O113, Cl122 and Cl121; O124 is bonded to H126, Ti120 and Zr99.", "eV": {"r²SCAN+rVV10": -0.07, "HSE06-D3(BJ)": 0.02, "rev-vdW-DF2": -0.03, "RPBE": -0.03}, "agreement": "The slab's 3 methods with dispersion lie on both sides of zero, and span 0.09 eV."}, {"quantity": "reaction energy before anything leaves", "definition": "The energy of the path's end less that of the reactants apart.", "eV": {"r²SCAN+rVV10": -0.32, "HSE06-D3(BJ)": -0.19, "rev-vdW-DF2": -0.21, "RPBE": 0.54}, "agreement": "The slab's 3 methods with dispersion agree on the sign, and span 0.13 eV, or 41% of r²SCAN+rVV10's value. RPBE, without dispersion, has the opposite sign to r²SCAN+rVV10.", "zero_point_term_to_add_eV": {"r²SCAN+rVV10": 0.01}}, {"quantity": "desorption energy of what leaves", "definition": "The energy of the products apart less that of the path's end. It includes the surface's relaxation afterwards, and no barrier to it was searched for.", "eV": {"r²SCAN+rVV10": 0.67, "HSE06-D3(BJ)": 0.66, "rev-vdW-DF2": 0.58, "RPBE": -0.02}, "agreement": "The slab's 3 methods with dispersion agree on the sign, and span 0.09 eV, or 13% of r²SCAN+rVV10's value.", "zero_point_term_to_add_eV": {"r²SCAN+rVV10": -0.06}}], "notes": ["Where two minima follow each other on the path, the saddle between them wasn't located. They can differ in conformation or in bonding.", "HSE06-D3(BJ)'s exact exchange is on VASP's coarser grid (PRECFOCK = Fast). "], "states": {"about": "All of these are r²SCAN+rVV10's, unless a key names another method. An atom's number is its place in the cell, and a bonded neighbour is any atom within about 1.3 times the sum of the covalent radii, which at a saddle can be a mere contact. Energies count from the surface before the step, with any arriving gas far away. An imaginary wavenumber is from DFT's curvature along a direction that the optimiser's model gave, so its size is roughly a lower limit. Stiff vibrations are the harmonic ones above 1300 cm⁻¹, of the atoms around the reacting bonds alone. A slab's gap and edges are those of the whole thin slab at its k-points, surface states and underside included, so they aren't the material's own. Where a molecule has no bound empty level, its LUMO is a state of its box. The dipole is the whole cell's, and is positive where its positive end is on top. Bader's charges are from VASP's smooth valence density, in basins that critic2 found, and in tests lay up to 0.23 e from those of our DFT code (about 6% of Si's, and 10% of H's). ", "in_order": [{"state": "the surface before the step", "is": "a minimum", "lengths_Å": {"H118–Cl122": 3.62, "O112–H118": 0.96, "Ti120–Cl122": 2.28}, "stiff_vibrations_per_cm": [3759, 3822], "bonded_neighbours_Å": {"O112": "H118 0.96, Zr93 2.16, Zr98 2.18", "H118": "O112 0.96", "Ti120": "O103 1.92, O105 1.98, O113 2.06, Cl122 2.28, Cl123 2.32, Cl121 2.33", "Cl122": "Ti120 2.28"}, "bader_charges_e": {"O112": -1.34, "H118": 0.67, "Ti120": 2.22, "Cl122": -0.6}, "gap_eV": {"r²SCAN+rVV10": 2.96, "HSE06-D3(BJ)": 4.09}, "band_edges_from_the_vacuum_eV": {"r²SCAN+rVV10": {"highest_filled": -7.73, "lowest_empty": -4.77}, "HSE06-D3(BJ)": {"highest_filled": -8.36, "lowest_empty": -4.28}}, "dipole_e_Å": -0.63}, {"state": "the arriving gas", "is": "a molecule of H₂O", "lengths_Å": {"O124–H125": 0.96}, "stiff_vibrations_per_cm": [1629, 3778, 3882], "bonded_neighbours_Å": {"O124": "H125 0.96, H126 0.96", "H125": "O124 0.96"}, "bader_charges_e": {"O124": -1.25, "H125": 0.62}, "homo_lumo_gap_eV": {"r²SCAN+rVV10": 7.19, "HSE06-D3(BJ)": 7.95}}, {"state": "the adsorbed complex", "is": "a minimum off the path, the lowest that was found with the gas whole, which may lie at another site", "energy_eV": -1.31, "lengths_Å": {"O124–H125": 0.97, "O124–Zr97": 2.34, "H126–Cl122": 2.07}, "stiff_vibrations_per_cm": [1545, 3271, 3607, 3745, 3746], "bonded_neighbours_Å": {"Zr97": "O92 2.01, O105 2.08, O86 2.10, O102 2.13, O81 2.24, O113 2.26, O124 2.34", "Cl122": "Ti120 2.36", "O124": "H125 0.97, H126 0.99, Zr97 2.34", "H125": "O124 0.97", "H126": "O124 0.99"}, "bader_charges_e": {"Zr97": 2.68, "Cl122": -0.64, "O124": -1.35, "H125": 0.68, "H126": 0.67, "sum over the atoms from the gas": 0.0}, "gap_eV": {"r²SCAN+rVV10": 2.98, "HSE06-D3(BJ)": 4.13}, "dipole_e_Å": -0.55, "other_bonds_since_the_reactants": "Zr97–O124 formed"}, {"state": "the path's start", "is": "a minimum", "energy_eV": -1.08, "lengths_Å": {"Ti120–O124": 4.56, "H125–O112": 3.36, "H118–Cl122": 3.31, "O124–H125": 0.99, "O112–H118": 0.96, "Ti120–Cl122": 2.31}, "other_bonds_since_the_reactants": "Zr100–O124 formed"}, {"state": "saddle 1", "is": "a saddle", "lengths_Å": {"Ti120–O124": 4.98, "H125–O112": 1.06, "H118–Cl122": 3.34, "O124–H125": 1.56, "O112–H118": 0.97, "Ti120–Cl122": 2.29}, "angles_deg": {"H125–O124–Ti120": 103, "Cl122–Ti120–O124": 126, "O124–H125–O112": 168, "H118–O112–H125": 110, "O112–H118–Cl122": 145, "Ti120–Cl122–H118": 89}, "stiff_vibrations_per_cm": [1619, 2082, 3684, 3696, 3717], "bonded_neighbours_Å": {"O112": "H118 0.97, H125 1.06, Zr98 2.44, Zr93 2.48", "H118": "O112 0.97", "Ti120": "O103 1.94, O113 1.99, O105 2.03, Cl122 2.29, Cl121 2.30, Cl123 2.34", "Cl122": "Ti120 2.29", "O124": "H126 0.97, Zr100 2.13", "H125": "O112 1.06"}, "bader_charges_e": {"O112": -1.34, "H118": 0.66, "Ti120": 2.23, "Cl122": -0.6, "O124": -1.33, "H125": 0.68}, "gap_eV": {"r²SCAN+rVV10": 2.91, "HSE06-D3(BJ)": 4.09}, "dipole_e_Å": -0.49, "other_bonds_since_the_reactants": "Zr100–O124 formed"}, {"state": "intermediate 1", "is": "a minimum", "energy_eV": 0.01, "lengths_Å": {"Ti120–O124": 4.95, "H125–O112": 0.97, "H118–Cl122": 2.98, "O124–H125": 3.21, "O112–H118": 0.97, "Ti120–Cl122": 2.33}}, {"state": "intermediate 2", "is": "a minimum", "energy_eV": 0.07, "lengths_Å": {"Ti120–O124": 4.45, "H125–O112": 0.97, "H118–Cl122": 2.5, "O124–H125": 3.69, "O112–H118": 0.98, "Ti120–Cl122": 2.41}, "other_bonds_since_the_reactants": "Zr100–O124 formed"}, {"state": "saddle 2", "is": "a saddle", "energy_eV": 0.08, "lengths_Å": {"Ti120–O124": 4.13, "H125–O112": 0.97, "H118–Cl122": 2.47, "O124–H125": 3.83, "O112–H118": 0.98, "Ti120–Cl122": 2.41}, "angles_deg": {"H125–O124–Ti120": 106, "Cl122–Ti120–O124": 140, "O124–H125–O112": 127, "H118–O112–H125": 105, "O112–H118–Cl122": 149, "Ti120–Cl122–H118": 94}, "stiff_vibrations_per_cm": [1629, 3467, 3728, 3768, 3817], "bonded_neighbours_Å": {"O112": "H125 0.97, H118 0.98, Zr98 2.54, Zr93 2.55", "H118": "O112 0.98", "Ti120": "O103 1.89, O105 1.99, O113 2.05, Cl121 2.25, Cl123 2.33, Cl122 2.41", "Cl122": "Ti120 2.41", "O124": "H126 0.96, Zr100 2.09", "H125": "O112 0.97"}, "bader_charges_e": {"O112": -1.33, "H118": 0.69, "Ti120": 2.22, "Cl122": -0.67, "O124": -1.33, "H125": 0.67}, "gap_eV": {"r²SCAN+rVV10": 2.88, "HSE06-D3(BJ)": 4.07}, "dipole_e_Å": -0.49, "other_bonds_since_the_reactants": "Zr100–O124 formed"}, {"state": "intermediate 3", "is": "a minimum", "energy_eV": -0.03, "lengths_Å": {"Ti120–O124": 3.83, "H125–O112": 0.97, "H118–Cl122": 2.48, "O124–H125": 3.95, "O112–H118": 0.98, "Ti120–Cl122": 2.41}}, {"state": "saddle 3", "is": "a saddle", "energy_eV": -0.02, "lengths_Å": {"Ti120–O124": 3.81, "H125–O112": 0.97, "H118–Cl122": 2.42, "O124–H125": 4.0, "O112–H118": 0.98, "Ti120–Cl122": 2.48}, "angles_deg": {"H125–O124–Ti120": 111, "Cl122–Ti120–O124": 139, "O124–H125–O112": 120, "H118–O112–H125": 105, "O112–H118–Cl122": 153, "Ti120–Cl122–H118": 93}, "stiff_vibrations_per_cm": [1632, 3424, 3730, 3732, 3764], "bonded_neighbours_Å": {"O112": "H125 0.97, H118 0.98, Zr93 2.54, Zr98 2.56", "H118": "O112 0.98", "Ti120": "O103 1.86, O105 1.95, O113 2.05, Cl121 2.27, Cl123 2.32, Cl122 2.48", "Cl122": "Ti120 2.48", "H125": "O112 0.97"}, "bader_charges_e": {"O112": -1.3, "H118": 0.67, "Ti120": 2.22, "Cl122": -0.69, "O124": -1.34, "H125": 0.66}, "gap_eV": {"r²SCAN+rVV10": 2.98, "HSE06-D3(BJ)": 4.14}, "dipole_e_Å": -0.48}, {"state": "intermediate 4", "is": "a minimum", "energy_eV": -0.3, "lengths_Å": {"Ti120–O124": 3.67, "H125–O112": 0.97, "H118–Cl122": 2.02, "O124–H125": 4.11, "O112–H118": 1.01, "Ti120–Cl122": 3.57}}, {"state": "saddle 4", "is": "a saddle", "energy_eV": 0.02, "lengths_Å": {"Ti120–O124": 2.95, "H125–O112": 0.97, "H118–Cl122": 1.99, "O124–H125": 4.26, "O112–H118": 1.02, "Ti120–Cl122": 3.69}, "angles_deg": {"H125–O124–Ti120": 128, "Cl122–Ti120–O124": 131, "O124–H125–O112": 117, "H118–O112–H125": 106, "O112–H118–Cl122": 171, "Ti120–Cl122–H118": 80}, "stiff_vibrations_per_cm": [1624, 2814, 3743, 3752, 3794], "bonded_neighbours_Å": {"O112": "H125 0.97, H118 1.02, Zr98 2.45, Zr93 2.51", "H118": "O112 1.02", "Ti120": "O103 1.80, O105 1.83, O113 2.02, Cl121 2.28, Cl123 2.30", "Cl122": "Zr97 2.65", "O124": "H126 0.96, Zr94 2.15", "H125": "O112 0.97"}, "bader_charges_e": {"O112": -1.33, "H118": 0.66, "Ti120": 2.2, "Cl122": -0.71, "O124": -1.31, "H125": 0.67}, "gap_eV": {"r²SCAN+rVV10": 2.9, "HSE06-D3(BJ)": 4.13}, "dipole_e_Å": -0.48, "other_bonds_since_the_reactants": "Zr94–O124 and Zr97–Cl122 formed"}, {"state": "intermediate 5", "is": "a minimum", "energy_eV": -0.43, "lengths_Å": {"Ti120–O124": 2.04, "H125–O112": 0.97, "H118–Cl122": 1.92, "O124–H125": 4.68, "O112–H118": 1.03, "Ti120–Cl122": 3.86}, "stiff_vibrations_per_cm": [1611, 2621, 3740, 3746, 3776], "bonded_neighbours_Å": {"O112": "H125 0.97, H118 1.03, Zr98 2.44, Zr93 2.48", "H118": "O112 1.03", "Ti120": "O103 1.90, O105 1.94, O124 2.04, O113 2.06, Cl121 2.28, Cl123 2.31", "Cl122": "Zr97 2.66", "O124": "H126 0.97, Ti120 2.04, Zr94 2.35", "H125": "O112 0.97"}, "bader_charges_e": {"O112": -1.33, "H118": 0.65, "Ti120": 2.23, "Cl122": -0.7, "O124": -1.25, "H125": 0.67}, "gap_eV": {"r²SCAN+rVV10": 2.92, "HSE06-D3(BJ)": 4.05}, "dipole_e_Å": -0.45, "other_bonds_since_the_reactants": "Zr94–O124 and Zr97–Cl122 formed"}, {"state": "saddle 5", "is": "a saddle", "energy_eV": -0.04, "lengths_Å": {"Ti120–O124": 2.02, "H125–O112": 0.96, "H118–Cl122": 1.3, "O124–H125": 4.72, "O112–H118": 2.41, "Ti120–Cl122": 4.05}, "angles_deg": {"H125–O124–Ti120": 137, "Cl122–Ti120–O124": 134, "O124–H125–O112": 108, "H118–O112–H125": 77, "O112–H118–Cl122": 127, "Ti120–Cl122–H118": 42}, "stiff_vibrations_per_cm": [2759, 3747, 3784, 3799], "bonded_neighbours_Å": {"O112": "H125 0.96, Zr93 2.18, Zr98 2.21", "H118": "Cl122 1.30", "Ti120": "O103 1.89, O105 1.95, O124 2.02, O113 2.06, Cl121 2.29, Cl123 2.32", "Cl122": "H118 1.30, Zr97 3.14", "O124": "H126 0.97, Ti120 2.02, Zr94 2.36", "H125": "O112 0.96"}, "bader_charges_e": {"O112": -1.31, "H118": 0.36, "Ti120": 2.24, "Cl122": -0.35, "O124": -1.26, "H125": 0.63}, "gap_eV": {"r²SCAN+rVV10": 3.31, "HSE06-D3(BJ)": 4.49}, "dipole_e_Å": -0.35, "other_bonds_since_the_reactants": "Zr94–O124 and Zr97–Cl122 formed"}, {"state": "the path's end", "is": "a minimum", "energy_eV": -0.32, "lengths_Å": {"Ti120–O124": 2.0, "H125–O112": 0.97, "H118–Cl122": 1.35, "O124–H125": 5.79, "O112–H118": 3.87, "Ti120–Cl122": 3.95}, "stiff_vibrations_per_cm": [2088, 3737, 3747, 3756], "bonded_neighbours_Å": {"O112": "H125 0.97, Zr93 2.18, Zr98 2.20", "H118": "Cl122 1.35", "Ti120": "O103 1.85, O105 1.92, O124 2.00, O113 2.05, Cl123 2.31, Cl121 2.38", "Cl122": "H118 1.35, Zr97 3.07", "O124": "H126 0.97, Ti120 2.00, Zr94 2.42", "H125": "O112 0.97"}, "bader_charges_e": {"O112": -1.33, "Ti120": 2.25, "Cl122": -0.43, "O124": -1.24, "H125": 0.65}, "gap_eV": {"r²SCAN+rVV10": 3.27, "HSE06-D3(BJ)": 4.51}, "dipole_e_Å": -0.34, "other_bonds_since_the_reactants": "Zr94–O124 and Zr97–Cl122 formed"}, {"state": "the surface after the step", "is": "a minimum", "lengths_Å": {"Ti120–O124": 2.01, "H125–O112": 0.96, "O124–H125": 5.68}, "stiff_vibrations_per_cm": [3743, 3769, 3835], "bonded_neighbours_Å": {"O112": "H125 0.96, Zr93 2.17, Zr98 2.20", "Ti120": "O103 1.90, O105 1.95, O124 2.01, O113 2.05, Cl121 2.28, Cl123 2.33", "O124": "H126 0.97, Ti120 2.01, Zr94 2.37", "H125": "O112 0.96"}, "bader_charges_e": {"O112": -1.35, "Ti120": 2.24, "O124": -1.24, "H125": 0.67}, "gap_eV": {"r²SCAN+rVV10": 3.33, "HSE06-D3(BJ)": 4.52}, "band_edges_from_the_vacuum_eV": {"r²SCAN+rVV10": {"highest_filled": -7.6, "lowest_empty": -4.27}, "HSE06-D3(BJ)": {"highest_filled": -8.31, "lowest_empty": -3.78}}, "other_bonds_since_the_reactants": "Zr94–O124 formed"}, {"state": "the leaving gas", "is": "a molecule of HCl", "lengths_Å": {"H118–Cl122": 1.28}, "stiff_vibrations_per_cm": [2969], "bonded_neighbours_Å": {"H118": "Cl122 1.28", "Cl122": "H118 1.28"}, "bader_charges_e": {"H118": 0.29, "Cl122": -0.29}, "homo_lumo_gap_eV": {"r²SCAN+rVV10": 7.8, "HSE06-D3(BJ)": 8.31}}]}, "structures": {"about": "Positions in Å of the reacting groups and the atoms that hold them, with the vacuum along +z. The slab is periodic in its plane, so two bonded atoms may be printed a cell apart. The minima and saddles are r²SCAN+rVV10's."}, "notes_on_the_results": {"doubts": ["In the adsorbed complex, from which the barrier counts, the gas is bonded to Zr97 and not to the reacting site."]}, "run_times": ["search for the lowest product with the learned potential PET-MAD and D3(BJ), 2 runs (125 to 126 atoms): 454 to 477 s each on 16 vCPUs (AMD EPYC).", "first guesses at the step's saddles with the learned potential PET-MAD and D3(BJ), 2 runs (125 to 126 atoms): 380 to 489 s each on 16 vCPUs (AMD EPYC).", "relaxations with a learned potential, and not DFT, 3 runs (123 to 126 atoms): 25 to 47 s each on one shared H100.", "checks of the proposed structures with the learned potential PET-MAD and D3(BJ), 3 runs (125 to 126 atoms): 47 to 343 s each on 8 vCPUs (AMD EPYC).", "r²SCAN+rVV10 relaxation in VASP, with the learned potential PET-MAD choosing the steps, 13 runs (120 to 126 atoms): 293 to 1,302 s each on 32 vCPUs (AMD EPYC, Intel Xeon).", "r²SCAN+rVV10 single point in VASP, after a rough start in RPBE, 25 runs (120 to 126 atoms): 248 to 3,050 s each on 32 vCPUs (AMD EPYC, Intel Xeon).", "r²SCAN+rVV10 relaxation of a molecule in VASP, with the learned potential PET-MAD choosing the steps, 3 runs (2 to 5 atoms): 45 to 191 s each on 8 vCPUs (AMD EPYC, Intel Xeon).", "r²SCAN+rVV10 single point of a molecule in VASP, after a rough start in RPBE, 3 runs (2 to 5 atoms): 72 to 210 s each on 8 vCPUs (AMD EPYC, Intel Xeon).", "relaxations with the learned potential PET-MAD and D3(BJ), 2 runs (123 to 124 atoms): 156 to 229 s each on 16 vCPUs (AMD EPYC).", "search for the step's paths with the learned potential PET-MAD and D3(BJ) (126 atoms): 13,897 s on 16 vCPUs (AMD EPYC).", "searches for saddles and their ends with a learned potential, and not DFT, 3 runs (126 atoms): 58 to 543 s each on one shared H100.", "turning groups about their bonds, with no energies: 3 s on 4 vCPUs (AMD EPYC).", "r²SCAN+rVV10 search for saddles and their ends in VASP, with the learned potential PET-MAD choosing the steps (126 atoms): 20,779 s on 32 vCPUs (Intel Xeon).", "rev-vdW-DF2 single point in VASP, after a rough start in RPBE, 11 runs (123 to 126 atoms): 326 to 1,139 s each on 16 vCPUs (AMD EPYC, Intel Xeon).", "RPBE single point in VASP, after a rough start in RPBE, 11 runs (123 to 126 atoms): 223 to 879 s each on 16 vCPUs (AMD EPYC, Intel Xeon).", "HSE06-D3(BJ) single point in VASP, after a rough start in RPBE, 11 runs (123 to 126 atoms): 762 to 4,097 s each on 32 vCPUs (AMD EPYC, Intel Xeon).", "rev-vdW-DF2 single point of a molecule in VASP, after a rough start in RPBE, 2 runs (2 to 3 atoms): 30 to 31 s each on 8 vCPUs (AMD EPYC).", "RPBE single point of a molecule in VASP, after a rough start in RPBE, 2 runs (2 to 3 atoms): 17 s each on 8 vCPUs (AMD EPYC).", "HSE06-D3(BJ) single point of a molecule in VASP, after a rough start in RPBE, 2 runs (2 to 3 atoms): 23 to 25 s each on 8 vCPUs (AMD EPYC).", "r²SCAN+rVV10 force constants by finite differences in VASP, 10 runs (123 to 126 atoms): 6,840 to 11,867 s each on 32 vCPUs (AMD EPYC, Intel Xeon).", "r²SCAN+rVV10 force constants by finite differences in VASP, 2 runs (2 to 3 atoms): 269 to 363 s each on 8 vCPUs (AMD EPYC)."]}